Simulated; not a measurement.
{"formula": "ScSiTe3", "space_group": "P-31m", "property": "point defect", "of": {"defect": "O on Te's site"}, "method": {"name": "HSE06 supercell at one k-point, with the atoms held where r²SCAN+rVV10 left them after a search in PBEsol, and corrected for its size", "program": "VASP 6.6.1, with our DFT code for the band gap and the permittivities, and pydefect 0.10.1 for the correction", "known_error": "This sort of defect wasn't checked systematically, but donors' levels deeper than 0.1 eV were 0.3 eV from measured ones on average, and anion vacancies' 0.5 eV."}, "notes": ["Charges from +2 to −2 were calculated, in a supercell of 50 atoms whose images lie 10.0 Å apart. There, at one mean-value k-point, away from Γ, VASP relaxed 16 defect structures with PBEsol, and then, with r²SCAN+rVV10, the best at each charge that the defect held. A relaxation stops, often at its first step in the second functional, once it is predicted to gain under 4 meV more in the first or 8 meV in the second, and that gain is counted. One that runs out of steps may have up to 50 meV left. The size correction (after Kumagai and Oba) uses a static permittivity of 7.0 to 15.7 by axis.", "An electron that might trap itself beside it wasn't sought. Only the nearest neighbours are listed, so longer bonds may be left out.", "The remaining notes are on the crystal's structure and ground state.", "Without spin–orbit coupling, a narrow gap in r²SCAN+rVV10 of a compound of Sb, Te, Hg or Tl can be too wide as well as too narrow.", "With spin–orbit coupling a gap in r²SCAN+rVV10 is usually too narrow, so it needn't be nearer the real one than the gap without."], "values": {"host_band_gap_eV": 1.24, "stable_charges": [0], "transition_levels": []}, "structure": {"cell": {"a": 7.023, "c": 7.161}, "sites": [["Sc", "2c", "1/3", "2/3", 0], ["Si", "2e", 0, 0, 0.1596], ["Te", "6k", 0.3433, 0, 0.2591]], "relaxed_in": "r²SCAN+rVV10", "starting_structure": "a guess, made by putting other elements into another crystal's structure, and relaxing or resizing it with learned potentials"}, "ground_state": {"method": "r²SCAN+rVV10", "program": "our DFT code", "energy_above_hull_meV_per_atom": 0, "magnetic_order": "none"}, "notes_on_the_results": {"notes": ["VASP then ran HSE06 on one of the defect's structures and on the perfect cell, with the atoms held. Those are the states that were stable in r²SCAN or might become so, and the hybrid hasn't tested any other charge. The valence-band top is the perfect cell's highest level, moved by r²SCAN's step from its k-point to the true top, and the gap of 1.2 eV is HSE06's by our DFT code. These values leave out spin–orbit coupling, which narrows the ground state's gap by 0.24 eV.", "The defect is neutral at every Fermi level, with no level found in the gap. No positive state was found to be stable in the gap. No negative state was found to be stable in the gap.", "Counting from the valence-band top, the study from r²SCAN+rVV10's energies, in the same gap, has no level in the gap.", "At a charge of 0, it has 1 Si at 1.71 Å and 2 Sc at 2.18 Å, where Te had 1 Si at 2.51 Å and 2 Sc at 2.96 Å, and lies 1.1 Å off the site."]}, "run_times": {"this_property": ["Our DFT code, r²SCAN single point, 2 runs (10 atoms): 10 s (150 k-points) and 14 s (4×4×4 k-mesh) on 4 vCPUs.", "Our DFT code, r²SCAN single point with band energies (10 atoms, 81 k-points, bands at 66 k-points): 8 s on 16 vCPUs (AMD EPYC).", "Our DFT code, r²SCAN single point with band energies, 4 runs (10 atoms): from 11 s (4×4×4 k-mesh, bands at 4 k-points) to 22 s (81 k-points, bands at 35 k-points) on 4 vCPUs, summing to 62 s.", "Our DFT code, HSE06 single point with band energies (10 atoms, 4×4×4 k-mesh, bands at 4 k-points): 1.7 min on 16 vCPUs (AMD EPYC).", "Our DFT code, r²SCAN DFPT Γ-point phonons, permittivity and Born charges with their ground state (10 atoms, 81 k-points, further k-points of its own for the field's response): 59 s on 16 vCPUs (AMD EPYC).", "pydefect, finite-size charge corrections, 15 runs: 2 to 4 s each on 4 vCPUs (AMD EPYC), summing to 41 s.", "Its runs, timed or not, include those on the perfect crystal, and the semilocal search for the defect's structures."]}}